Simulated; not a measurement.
{"formula": "CaLaAuSe3", "space_group": "Cmcm", "property": "refractive index and optical absorption", "method": {"name": "r²SCAN+rVV10 by independent particles, moved to HSE06's gap, without excitons, local fields, phonons or spin–orbit coupling", "program": "dft", "known_error": "In our tests on 54 crystals with direct gaps over 1.2 eV, it missed the refractive index measured below the gap by 3% on average, while Abbe numbers were about a quarter too high, and absorption near the edge was often only half the measured."}, "notes": ["If p, d or f levels of Au form a band edge, spin–orbit coupling mixes them, which can brighten a weak or forbidden transition, though not one that parity forbids, and can shrink the spread between polarisations. r²SCAN+rVV10 misplaces the f levels of La, so the transitions from or to them are unreliable.", "The onsets share the error of HSE06's gap. In our tests on 150 semiconductors to which it gave 1 to 4 eV, HSE06 missed the measured gap by 0.3 eV on average, and was up to about 1 eV too narrow in ionic ones.", "The remaining notes are on the crystal's structure and ground state.", "The gap in r²SCAN+rVV10 is typically 20 to 30% too narrow, by our tests."], "caution": "Some of these results are doubtful; see the notes after them.", "structure": {"cell": {"a": 4.12, "b": 13.526, "c": 11.038}, "sites": [["Ca", "4c", 0, 0.2387, 0.25], ["La", "4a", 0, 0, 0], ["Au", "4c", 0, 0.5275, 0.25], ["Se", "4c", 0, 0.9007, 0.25], ["Se", "8f", 0, 0.3481, 0.5716]], "relaxed_in": "r²SCAN+rVV10", "starting_structure": "a calculated one from the Alexandria database"}, "values": {"refractive_index_at_long_wavelengths": 2.78, "electronic_permittivity": 7.73, "refractive_index_at_589_nm": 3.18, "refractive_index_at_589_nm_by_polarisation": {"along a": 3.16, "along b": 3.27, "along c": 3.11}, "birefringence_at_long_wavelengths": 0.052, "birefringence_at_589_nm": 0.154, "abbe_number": null, "onset_of_direct_absorption_at_1_per_μm_eV": 2.08, "onset_above_band_gap_eV": 0.18, "onset_of_direct_absorption_at_10_per_μm_eV": 2.84, "direct_absorption_at_589_nm_per_μm": 1.1, "efficiency_of_an_ideal_solar_cell_0.5_μm_thick_by_direct_absorption_percent": 20.2}, "ground_state": {"method": "r²SCAN+rVV10", "program": "dft", "energy_above_hull_meV_per_atom": 129, "magnetic_order": "none"}, "notes_on_the_results": {"notes": ["Every transition is moved up by 0.40 eV, which makes the least direct gap 1.91 eV, as in HSE06. That is also its band gap.", "The transition across r²SCAN+rVV10's least direct gap, at Γ, is weak: its Kane energy 2|p|²/m is 0.94 eV, as a mean over polarisations (0.00 along a, 0.00 along b and 2.8 along c). The first transition at that point whose mean Kane energy is 1 eV or more lies 0.08 eV higher.", "Some polarisation reaches 1 per μm at 1.97 eV, and at 2.15 eV all of them do, a spread of 0.18 eV. By axis, it is first reached at 2.02 eV along a, 2.15 eV along b and 1.97 eV along c.", "Up to 9 eV, the mean ε₂, smoothed by 0.1 eV, has a peak of 11 at 3.8 eV.", "Light of 589 nm lies above the direct gap, so the index there is the real part of a complex one, which we haven't tested and which can change fast with the wavelength. The mean index rises by 0.2774 from 656 to 486 nm, for an Abbe number of 7.9, which doesn't count, since the crystal absorbs at or near those wavelengths.", "Sunlight (AM1.5G) offers 16.8 mA/cm² above the band gap of 1.91 eV, of which a film 500 nm thick on a mirror, with no reflection at its front, absorbs 13.7. With only the radiative loss of a perfect absorber with that gap, a film's efficiency would be 20.2%.", "Spin–orbit coupling, which is left out, narrows the least direct gap by 0.06 eV, and may move the onsets by as much."]}, "run_times": {"this_property": ["HSE06 single point with band energies (12 atoms, 48 k-points, bands at 1 k-point): 31 s on 16 vCPUs (AMD EPYC).", "r²SCAN+rVV10 single point with independent-particle optics (12 atoms, 81 k-points, 178 bands, k·p interpolation between the k-points): 1.7 min on 4 vCPUs (AMD EPYC).", "r²SCAN+rVV10 single point with independent-particle optics (12 atoms, 81 k-points, 1 k-point for the optics, 56 empty bands): 33 s on 4 vCPUs (AMD EPYC).", "Together these used 17 vCPU-minutes."]}}